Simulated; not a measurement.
{"formula": "BaGa2O4", "space_group": "P6_3", "property": "band gap under pressure", "method": {"name": "r²SCAN, from cells of slightly less and more volume with the shape and atoms relaxed, at 0 K", "program": "dft", "known_error": "In our tests of r²SCAN on nine mostly stiff crystals without moments, the gap's dE/d ln V was on average 1.0 eV from the measured one and its dE/dP 7 meV per GPa, though a soft crystal's error per GPa can be many times that."}, "notes": ["The remaining notes are on the crystal's structure and ground state.", "The gap in r²SCAN is typically 20 to 30% too narrow, by our tests."], "structure": {"cell": {"a": 10.719, "c": 8.836}, "sites": [["Ba", "2a", 0, 0, 0], ["Ba", "6c", 0.018, 0.5078, 0.4805], ["Ga", "2b", "1/3", "2/3", 0.283], ["Ga", "2b", "1/3", "2/3", 0.7056], ["Ga", "6c", 0.1493, 0.8258, 0.7879], ["Ga", "6c", 0.152, 0.8228, 0.1726], ["O", "2b", "1/3", "2/3", 0.4947], ["O", "6c", 0.0014, 0.6851, 0.6728], ["O", "6c", 0.0072, 0.8327, 0.271], ["O", "6c", 0.0763, 0.7721, 0.9804], ["O", "6c", 0.1696, 0.6672, 0.2295], ["O", "6c", 0.1746, 0.4955, 0.7631]], "relaxed_in": "r²SCAN", "starting_structure": "a calculated one from the Materials Project"}, "values": {"gap_slope_with_pressure_meV_per_GPa": 12.9, "gap_slope_with_log_volume_eV": -1.02, "least_direct_gap_slope_with_log_volume_eV": -1.02, "hydrostatic_bulk_modulus_GPa": 79.6}, "ground_state": {"method": "r²SCAN", "program": "dft", "energy_above_hull_meV_per_atom": 6, "band_gap_eV": 3.76, "magnetic_order": "none"}, "notes_on_the_results": {"notes": ["With 2% less and more volume (steps of 0.02 in ln V), and the shape and atoms relaxed, the pressure changes by +1.65 and −1.54 GPa, which is a bulk modulus of 79.6 GPa. Each 1% of volume changes a by 0.28% and c by 0.43%.", "The r²SCAN gap changes by +20 meV when squeezed and by −21 meV when stretched, so dE/d ln V is −1.02 eV and dE/dP is 12.9 meV per GPa.", "The gap stays direct, so the least direct gap has nearly the same slope.", "The remaining notes are on the crystal's structure and ground state.", "The crystal lies 6 meV per atom above another structure of this formula, one built by analogy with a form of BaFe₂O₄, in space group Cmc2_1."]}, "run_times": {"this_property": ["r²SCAN relaxation in a fixed cell, 5 runs (56 atoms, 80 k-points): from 51 s (3 steps) to 75 s (4 steps) on 16 vCPUs (AMD EPYC), summing to 5.2 min.", "r²SCAN single point with band energies, 3 runs (56 atoms, 3×3×3 k-mesh, bands at 21 k-points): 27 to 36 s each on 16 vCPUs (AMD EPYC), summing to 95 s.", "Together these used 1.8 vCPU-hours."]}}